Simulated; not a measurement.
{"formula": "CuNiPt2O6", "space_group": "Cmmm", "property": "orbital make-up of the electronic states", "method": {"name": "r²SCAN+U (U = 3 eV on Cu and 2.4 eV on Ni), with Löwdin's projections of the states", "program": "our DFT code", "known_error": "In our tests on eleven compounds of Cr to Ni, VASP's U, which acts on other orbitals than our DFT code's, gave the d states 1 to 9 points more of the valence edge, in one made the lowest empty state another band's, and moved the d states' centre up by up to 0.4 eV and the anion's p down by up to 0.6 in the five where those were compared, while another choice of orbitals often changes a share by 10 to 60% of itself."}, "notes": ["Our DFT code projects the states on free atoms' orbitals, made orthogonal by Löwdin's method, and our own script averages over energy, so counts and shares are approximate.", "A shell's centre is the mean energy of the middle 80% of its filled states, over all its element's atoms, and its marks are the means around their 10% and 90% points. Its count includes its share of the bonds, so a formally empty shell has one too.", "What a shell has below the lowest energy that is counted, as in the 2s bands of N, O and F, is left out, so its count can be short.", "Energies are from the valence-band top, and states are counted down to −12 eV. A shell may have gaps between its marks, so its centre is a mean and needn't be a level. Weight in a distant band can pull a mark far out, and the centre too.", "The U lowers the filled states of the shell that it acts on and raises the empty ones, so these figures depend on its size.", "The shares of the highest filled and the lowest empty state are means over any states that are degenerate with them. Those within 0.3 eV can differ, since a flatter band nearby can outweigh that state.", "The rest of the states lies in shells that aren't named, such as most elements' outer s, or in no orbital, as between the atoms. Most metals' empty p shells aren't projected on, so their neighbours' counts and shares take in part of that weight.", "These states are calculated without spin–orbit coupling, which would split Pt 5d.", "The remaining notes are on the crystal's structure and ground state.", "In our tests on ten oxides and oxychlorides of divalent Cu, the gap in r²SCAN with a U missed measured ones by 0.4 eV on average, and was from 1.0 too narrow to 0.4 too wide.", "r²SCAN+U can choose the wrong magnetic order, or give one to a crystal that really has none.", "Where Cu is beyond divalent, the gap and the moments can be false: r²SCAN with a U gave both to LaCuO₃, whose films are paramagnetic metals (Wang et al., arXiv:2504.07369, 2025)."], "caution": "The crystal's structure or ground state is in some doubt; see the notes after the results.", "values": {"filled_shells": {"Cu 3d": {"electrons_per_atom": 9.2, "centre_eV": -3.88, "lower_mark_eV": -6.1, "upper_mark_eV": -2.2}, "Ni 3d": {"electrons_per_atom": 8.4, "centre_eV": -1.9, "lower_mark_eV": -5.2, "upper_mark_eV": -0.6}, "Pt 5d": {"electrons_per_atom": 7.6, "centre_eV": -4.06, "lower_mark_eV": -7.5, "upper_mark_eV": -1.0}, "O 2p": {"electrons_per_atom": 4.9, "centre_eV": -4.5, "lower_mark_eV": -7.5, "upper_mark_eV": -1.1}}, "shares_within_0.3_eV_of_the_valence_band_top_percent": {"Ni 3d": 65, "O 2p": 19, "Pt 5d": 9, "Cu 3d": 1, "the rest": 6}, "shares_within_0.3_eV_of_the_conduction_band_bottom_percent": {"Cu 3d": 62, "O 2p": 25, "Pt 5d": 8, "the rest": 5}, "shares_of_the_highest_filled_state_percent": {"Ni 3d": 59, "O 2p": 25, "Pt 5d": 9, "Cu 3d": 2, "the rest": 5}, "shares_of_the_lowest_empty_state_percent": {"Cu 3d": 61, "O 2p": 20, "Pt 5d": 11, "the rest": 7}}, "structure": {"cell": {"a": 6.958, "b": 9.726, "c": 3.115}, "sites": [["Cu", "2a", 0, 0, 0], ["Ni", "2b", 0.5, 0, 0], ["Pt", "4f", 0.25, 0.25, 0.5], ["O", "4j", 0, 0.1416, 0.5], ["O", "8p", 0.1939, 0.3732, 0]], "relaxed_in": "r²SCAN+U (U = 3 eV on Cu and 2.4 eV on Ni)", "starting_structure": "a calculated one from the Open Quantum Materials Database"}, "ground_state": {"method": "r²SCAN+U", "program": "our DFT code", "energy_above_hull_meV_per_atom": 33, "magnetic_order": "antiferromagnetic"}, "notes_on_the_results": {"notes": ["The remaining notes are on the crystal's structure and ground state.", "The electrons with a U may settle in several states, and this is the lowest that a search found in this cell."]}, "run_times": {"this_property": ["Our DFT code, r²SCAN+U single point with density of states (20 atoms, 7×7×7 k-mesh, 12×12×12 k-mesh for the density of states, spin-polarised): 85 s on 16 vCPUs (AMD EPYC)."]}}